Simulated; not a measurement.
{"formula": "CoMoO3(SeO3)·H2O", "space_group": "P-1", "property": "band gap", "method": {"name": "HSE06, without phonons or spin–orbit coupling", "program": "dft", "known_error": "In our tests on 44 magnetic insulators of 3d metals, HSE06 missed the measured gap, mostly an edge of absorption, by 0.7 eV on average, and was usually too wide."}, "notes": ["Whether the gap is direct is judged in the zone of the magnetic cell, which is twice as large as the crystal's primitive cell and folds its bands.", "Excitations within a partly filled d shell can absorb light far below this gap.", "The remaining notes are on the crystal's structure and ground state.", "r²SCAN+U can choose the wrong magnetic order, or give one to a crystal that really has none."], "values": {"band_gap_eV": 3.35, "gap_type": "indirect", "least_direct_gap_eV": 3.39, "sizes_of_the_largest_moments_within_atomic_spheres_μB": {"Co": 2.64}}, "structure": {"cell": {"a": 4.973, "b": 6.622, "c": 8.876, "alpha": 91.04, "beta": 97.75, "gamma": 110.07}, "sites": [["Co", "1a", 0, 0, 0], ["Co", "1h", 0.5, 0.5, 0.5], ["Mo", "2i", 0.2056, 0.9052, 0.6056], ["H", "2i", 0.3839, 0.3644, 0.1365], ["H", "2i", 0.4624, 0.7411, 0.9809], ["Se", "2i", 0.1405, 0.6885, 0.2415], ["O", "2i", 0.1459, 0.9583, 0.7864], ["O", "2i", 0.1636, 0.1897, 0.5103], ["O", "2i", 0.2153, 0.7839, 0.0735], ["O", "2i", 0.2687, 0.6619, 0.6048], ["O", "2i", 0.3341, 0.5261, 0.2776], ["O", "2i", 0.3677, 0.9145, 0.3712], ["O", "2i", 0.3571, 0.256, 0.0541]], "relaxed_in": "r²SCAN+U (U = 2.3 eV on Co and 2.7 eV on Mo)", "starting_structure": "a measured one from the Crystallography Open Database"}, "ground_state": {"method": "r²SCAN+U", "program": "dft", "energy_above_hull_meV_per_atom": 0, "band_gap_eV": 2.69, "magnetic_order": "antiferromagnetic"}, "run_times": {"this_property": ["HSE06 single point with band energies (48 atoms, 20 k-points, bands at 8 k-points, spin-polarised): 2.8 min on 32 vCPUs (AMD EPYC)."]}}